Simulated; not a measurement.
{"formula": "TiPt2Zn2", "space_group": "C2/m", "property": "Bader charges", "method": {"name": "r²SCAN, with Bader's analysis of the density", "program": "our DFT code", "known_error": "In our tests on over 100 crystals, our DFT code's and VASP's mean charges of an element differed by 0.01 e in the median, and by about 0.3 e at most, in perchlorates, where our DFT code's match a calculation with all the electrons."}, "notes": ["A Bader charge is not an oxidation state: in a salt it's usually smaller, and in an alloy it also counts how the atoms share the space.", "Our own script averages the atoms' charges, and gives any maximum of the density on a bond between two like atoms of a non-metal or metalloid to those atoms.", "Electrons between the atoms, as in an electride, count as an atom's unless the density has a maximum there.", "The values leave out spin–orbit coupling."], "structure": {"cell": {"a": 8.415, "b": 3.885, "c": 6.118, "beta": 132.91}, "sites": [["Ti", "2a", 0, 0, 0], ["Pt", "4i", 0.4102, 0, 0.1961], ["Zn", "4i", 0.1921, 0, 0.5997]], "relaxed_in": "r²SCAN", "starting_structure": "a calculated one from the Alexandria database"}, "values": {"mean_charges_e": {"Ti": 1.55, "Pt": -1.09, "Zn": 0.31}, "mean_basin_volumes_Å3": {"Ti": 9.5, "Pt": 19.9, "Zn": 11.9}}, "ground_state": {"method": "r²SCAN", "program": "our DFT code", "energy_above_hull_meV_per_atom": 79, "magnetic_order": "none"}, "run_times": {"this_property": ["Our DFT code, r²SCAN single point with Bader charges (5 atoms, 1,296 k-points): 35 s on 4 vCPUs (AMD EPYC)."]}}